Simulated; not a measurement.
{"formula": "Ba3Sr3Sb2N2", "space_group": "P6_3/mmc", "property": "point defect", "of": {"defect": "O on Sb's site", "site": ["Sb", "2a", 0, 0, 0]}, "method": {"name": "HSE06 supercell at one k-point, with the atoms held where r²SCAN+rVV10 left them after a search in PBEsol, and corrected for its size", "program": "VASP 6.6.1, with our DFT code for the band gap and the permittivities, and pydefect 0.10.1 for the correction"}, "notes": ["Charges from +1 to −1 were calculated, in a supercell of 60 atoms whose images lie 12.6 Å apart. There, at one mean-value k-point, away from Γ, VASP relaxed 13 defect structures with PBEsol, and then, with r²SCAN+rVV10, the best at each charge that the defect held. A relaxation stops, often at its first step in the second functional, once it is predicted to gain under 4 meV more in the first or 8 meV in the second, and that gain is counted. One that runs out of steps may have up to 50 meV left. The size correction (after Kumagai and Oba) uses a static permittivity of 28 to 36 by axis. Of two sites it is on the one that is lowest at a charge of +1, by 0.58 eV in PBEsol. Its other charges were started only there, and on another site its levels may differ.", "The remaining notes are on the crystal's structure and ground state.", "Without spin–orbit coupling, a narrow gap in r²SCAN+rVV10 of a compound of Sb, Te, Hg or Tl can be too wide as well as too narrow."], "caution": "Some of these results are doubtful; see the notes after them.", "structure": {"cell": {"a": 7.428, "c": 12.553}, "sites": [["Ba", "6h", 0.8277, 0.6554, 0.25], ["Sr", "6g", 0.5, 0, 0], ["Sb", "2a", 0, 0, 0], ["Sb", "2c", "1/3", "2/3", 0.25], ["N", "4f", "1/3", "2/3", 0.6147]], "relaxed_in": "r²SCAN+rVV10", "starting_structure": "a calculated one from the Materials Project"}, "values": {"host_band_gap_eV": 1.34, "stable_charges": [1, 0], "transition_levels": [{"charges": "+1/0", "above_valence_band_eV": 0.85, "below_conduction_band_eV": 0.5}]}, "ground_state": {"method": "r²SCAN+rVV10", "program": "our DFT code", "energy_above_hull_meV_per_atom": 12, "magnetic_order": "none"}, "notes_on_the_results": {"notes": ["VASP then ran HSE06 on three of the defect's structures and on the perfect cell, with the atoms held. Those are the states that were stable in r²SCAN or might become so, and the hybrid hasn't tested any other charge. The valence-band top is the perfect cell's highest level, moved by r²SCAN's step from its k-point to the true top, and the gap of 1.3 eV is HSE06's by our DFT code. These values leave out spin–orbit coupling, which narrows the ground state's gap by 0.06 eV.", "A carrier is widely spread in the hybrid. In so small a cell its exchange with itself and the size correction then make its level too deep, so that isn't settled.", "A charge of −1 isn't counted, since its last carriers are probably the band's own, which only so small a cell holds near the defect.", "As the Fermi level rises through the gap, the defect's charge seems to go from +1 to 0, then −1. (+1/0) lies 0.85 eV above the valence-band top and 0.50 eV below the conduction-band bottom. (0/−1) isn't settled, and came out 1.24 eV above the valence-band top and 0.10 eV below the conduction-band bottom.", "Counting from the valence-band top, the study from r²SCAN+rVV10's energies, in the same gap, has (+1/0) at 0.82 eV.", "At a charge of +1, it has 2 Sr at 2.45 Å, 2 Ba at 2.78 Å and 3 N at 3.76 to 3.80 Å, where Sb had 6 Sr at 3.71 Å, 6 Ba at 3.84 Å and 6 N at 4.52 Å (of which 4 Ba are now 4.07 to 5.10 Å away, 4 Sr are now 4.33 to 5.43 Å away and 3 N are now 5.58 to 5.62 Å away), and lies 1.6 Å off the site. At a charge of 0, with one unpaired electron, it has 2 Sr at 2.40 Å, 2 Ba at 2.67 Å and 3 N at 3.70 to 3.74 Å, where Sb had 6 Sr at 3.71 Å, 6 Ba at 3.84 Å and 6 N at 4.52 Å (of which 4 Ba are now 4.19 to 5.39 Å away, 4 Sr are now 4.44 to 5.64 Å away and 3 N are now 5.91 Å away), and lies 2.0 Å off the site. At a charge of −1, it has 2 Sr at 2.36 Å, 2 Ba at 2.61 Å and 3 N at 3.64 to 3.71 Å, where Sb had 6 Sr at 3.71 Å, 6 Ba at 3.84 Å and 6 N at 4.52 Å (of which 4 Ba are now 4.34 to 5.64 Å away, 4 Sr are now 4.56 to 5.92 Å away and 3 N are now 6.17 to 6.20 Å away), and lies 2.3 Å off the site.", "At a charge of −1 a carrier has a wide orbital, which in so small a cell gains up to 0.07 eV too much by exchange with itself, so it may be bound that much less.", "At a charge of −1 the extra electrons spread widely from each of the search's usual starting structures that settled in PBEsol, whose conduction band lies too low. So four distorted starting structures were relaxed again at a k-point where that band lies 0.37 eV higher. None gave a settled structure with those electrons localised in the gap. A DX centre isn't ruled out.", "At a charge of 0 and −1 it has moved so far that it is really an interstitial beside a vacancy. Only the nearest neighbours are listed, so longer bonds may be left out."], "on_the_method": {"known_error": "Twenty donors' levels were 0.13 eV from measured ones on average, but the eight deeper than 0.1 eV were 0.3 off and the worst 1.2."}}, "run_times": {"this_property": ["Our DFT code, r²SCAN single point, 2 runs (20 atoms): 14 s (18 k-points) and 14 s (75 k-points) on 4 vCPUs (Intel Xeon 6975P-C).", "Our DFT code, r²SCAN single point with band energies, 2 runs (20 atoms, 75 k-points): 14 s (bands at 3 k-points) and 87 s (bands at 48 k-points) on 4 vCPUs (Intel Xeon).", "Our DFT code, HSE06 single point with band energies (20 atoms, 48 k-points, bands at 2 k-points): 4.2 min on 32 vCPUs (Intel Xeon).", "Our DFT code, r²SCAN single point with band energies (20 atoms, 48 k-points, bands at 4 k-points): 29 s on 4 vCPUs (Intel Xeon).", "Our DFT code, r²SCAN DFPT Γ-point phonons, permittivity and Born charges with their ground state (20 atoms, 75 k-points, further k-points of its own for the field's response): 6.2 min on 16 vCPUs (Intel Xeon).", "pydefect, finite-size charge corrections, 14 runs: 2 to 4 s each on 4 vCPUs, summing to 39 s.", "Its runs, timed or not, include those on the perfect crystal, and the semilocal search for the defect's structures."]}}